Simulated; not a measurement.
{"formula": "RbGdBeTe3", "space_group": "Cmcm", "property": "refractive index and optical absorption", "method": {"name": "r²SCAN+rVV10 by independent particles, moved to HSE06's gap, without excitons, local fields, phonons or spin–orbit coupling", "program": "dft", "known_error": "We have no test on magnets, and in our tests on 54 other crystals with direct gaps over 1.2 eV, it missed the refractive index measured below the gap by 3% on average."}, "notes": ["In a magnet one shift for all transitions is crude, and those within an ion's own shell, which colour many such crystals, are missing. If p, d or f levels of Te form a band edge, spin–orbit coupling mixes them, which can brighten a weak or forbidden transition, though not one that parity forbids, and can shrink the spread between polarisations. r²SCAN+rVV10 misplaces the f levels of Gd, so the transitions from or to them are unreliable.", "The onsets share the error of HSE06's gap. In our tests on 150 semiconductors to which it gave 1 to 4 eV, HSE06 missed the measured gap by 0.3 eV on average, and was up to about 1 eV too narrow in ionic ones.", "The remaining notes are on the crystal's structure and ground state.", "The gap in r²SCAN+rVV10 is typically 20 to 30% too narrow, by our tests.", "With spin–orbit coupling a gap in r²SCAN+rVV10 is usually too narrow, so it needn't be nearer the real one than the gap without.", "r²SCAN+rVV10 can choose the wrong magnetic order, or give one to a crystal that really has none."], "caution": "Some of these results are doubtful; see the notes after them.", "values": {"refractive_index_at_long_wavelengths": 2.51, "electronic_permittivity": 6.3, "refractive_index_at_589_nm": 2.87, "refractive_index_at_589_nm_by_polarisation": {"along a": 3.13, "along b": 2.59, "along c": 2.86}, "birefringence_at_long_wavelengths": 0.185, "birefringence_at_589_nm": 0.542, "abbe_number": null, "onset_of_direct_absorption_at_1_per_μm_eV": 2.14, "onset_above_band_gap_eV": 0.18, "onset_of_direct_absorption_at_10_per_μm_eV": 2.64, "direct_absorption_at_589_nm_per_μm": 0, "efficiency_of_an_ideal_solar_cell_0.5_μm_thick_by_direct_absorption_percent": 17.4}, "structure": {"cell": {"a": 4.308, "b": 15.932, "c": 11.641}, "sites": [["Rb", "4c", 0, 0.2592, 0.25], ["Gd", "4a", 0, 0, 0], ["Be", "4c", 0, 0.5406, 0.25], ["Te", "4c", 0, 0.9433, 0.25], ["Te", "8f", 0, 0.3732, 0.5741]], "relaxed_in": "r²SCAN+rVV10", "starting_structure": "a calculated one from the Open Quantum Materials Database"}, "ground_state": {"method": "r²SCAN+rVV10", "program": "dft", "energy_above_hull_meV_per_atom": 44, "magnetic_order": "antiferromagnetic"}, "notes_on_the_results": {"notes": ["Every transition is moved up by 0.31 eV, which makes the least direct gap 2.11 eV, as in HSE06. The band gap in HSE06 is 1.96 eV, and without phonons nothing is absorbed between the two.", "The transition across r²SCAN+rVV10's least direct gap is weak: its Kane energy 2|p|²/m is 0.69 eV, as a mean over polarisations (2.1 along a, 0.00 along b and 0.00 along c). The first transition at that point whose mean Kane energy is 1 eV or more lies 0.65 eV higher.", "Some polarisation reaches 1 per μm at 2.11 eV, and at 2.60 eV all of them do, a spread of 0.49 eV. By axis, it is first reached at 2.11 eV along a, 2.60 eV along b and 2.41 eV along c.", "Up to 9 eV, the mean ε₂, smoothed by 0.1 eV, has peaks of 2.6 at 2.8 eV, 7.3 at 3.9 eV and 9.5 at 6.1 eV.", "The mean index rises by 0.3298 from 656 to 486 nm, for an Abbe number of 5.7, which doesn't count, since the crystal absorbs at or near those wavelengths.", "Sunlight (AM1.5G) offers 15.4 mA/cm² above the band gap of 1.96 eV, of which a film 500 nm thick on a mirror, with no reflection at its front, absorbs 11.4 by direct transitions. With only the radiative loss of a perfect absorber with that gap, a film's efficiency would be 17.4%.", "Spin–orbit coupling, which is left out, narrows the band gap by an estimated 0.19 eV, and may move the onsets by as much. The absorption at 589 nm could then be much stronger.", "The remaining notes are on the crystal's structure and ground state.", "The ground state's band edges weren't searched for again with spin–orbit coupling, so its gap with that may be too wide."]}, "run_times": {"this_property": ["HSE06 single point with band energies (24 atoms, 8 k-points, bands at 5 k-points, spin-polarised): 59 s on 32 vCPUs (Intel Xeon).", "PBEsol+U single point (24 atoms, 4 k-points, spin-polarised): 17 s on 4 vCPUs (Intel Xeon).", "HSE06 single point (24 atoms, 8 k-points, spin-polarised): 47 s on 32 vCPUs (Intel Xeon).", "r²SCAN+rVV10 single point with independent-particle optics (24 atoms, 72 k-points, 339 bands, k·p interpolation between the k-points, spin-polarised): 5.5 min on 16 vCPUs (Intel Xeon).", "r²SCAN+rVV10 single point with independent-particle optics (24 atoms, 72 k-points, 1 k-point for the optics, 95 empty bands, spin-polarised): 3.1 min on 16 vCPUs (Intel Xeon).", "Together these used 3.3 vCPU-hours."]}}